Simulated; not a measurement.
{"formula": "MgNi2In", "space_group": "P6_3/mmc", "property": "optical response and colour of a metal", "method": {"name": "r²SCAN", "program": "dft", "known_error": "In our tests on 21 metals, its reflectance near 633 nm missed the measured one by 4 percentage points in the median, but by 19 to 28 in copper, TiN and AuAl₂, and in an earlier test by 38 in VN."}, "notes": ["The spectrum is that of independent particles, without local fields or spin–orbit coupling. The free electrons' damping isn't calculated, but taken as 0.1 eV. The transitions between bands are smeared by 0.1 eV, and their lifetimes, which would smooth peaks and dips, are left out.", "A reflectance is a flat surface's at normal incidence, and the colour is that of its mirror reflection in daylight. They and ε are means over polarisations. The film is free-standing and has that mean ε, and the sunlight is AM1.5G. The sphere is far smaller than the wavelength, and a value for a range is a mean over photon energy. The dip is the lowest clear local minimum from 390 to 750 nm, and its place is only rough.", "The lowest plasmon is taken as the first energy at which ε₁ rises through zero with an ε₂ under 2, or under 5 if that zero is sharp. The strongest peak of energy loss can lie far higher. Over 8 eV ε₁ often grazes zero, so the plasmon can be many eV wide, and another zero could have counted. Its energy hasn't been tested against measurement."], "caution": "The crystal's structure or ground state is in some doubt; see the notes after the results.", "values": {"unscreened_plasma_energy_of_free_electrons_eV": 5.6, "least_unscreened_plasma_energy_over_polarisations_eV": 5.18, "polarisation_of_plasmon_and_onset": "along c", "lowest_plasmon_eV": 13.14, "interband_onset_eV": null, "reflectance_percent": {"450 nm": 47, "550 nm": 45, "633 nm": 54, "650 nm": 56}, "permittivity_at_633_nm": {"ε1": -4.7, "ε2": 12}, "dip_in_reflectance": {"wavelength_nm": 520, "reflectance_percent": 42}, "interband_ε2": {"0.5 eV": 30, "0.75 eV": 22, "1 eV": 20, "1.25 eV": 19, "1.5 eV": 15, "2 eV": 11, "3 eV": 9.9, "5 eV": 7.4}, "plasmonic_quality_−ε1/ε2_at_633_nm": 0.41, "colour_CIELAB": {"L*": 74, "a*": 8, "b*": 1, "C*": 8}, "sunlight_absorbed_by_an_opaque_piece_percent": 39, "daylight_through_a_10_nm_film_percent": 39, "width_of_hyperbolic_range_eV": 0.0, "absorption_of_a_small_sphere_in_water_um2_per_um3": {"400 to 700 nm": 22, "700 to 1350 nm": 6.4}, "mean_interband_ε2_from_800_to_2500_nm": 20}, "structure": {"cell": {"a": 4.281, "c": 7.57}, "sites": [["Mg", "2a", 0, 0, 0], ["Ni", "4f", "1/3", "2/3", 0.5919], ["In", "2c", "1/3", "2/3", 0.25]], "relaxed_in": "r²SCAN", "starting_structure": "a calculated one from the Open Quantum Materials Database"}, "ground_state": {"method": "r²SCAN", "program": "dft", "energy_above_hull_meV_per_atom": 50, "magnetic_order": "none"}, "notes_on_the_results": {"notes": ["The free electrons' plasma energy is 5.60 eV (5.2 across c and 6.3 along c). The plasmon is given for light polarised along c, where the crystal conducts best. That polarisation's ε₁ first rises through zero at 2.20 eV, but with an ε₂ of 7.7 that is too damped to count as a plasmon. The lowest zero that is sharp, or has little loss, is the plasmon at 13.14 eV.", "Up to 8 eV, the mean ε₂ of the transitions between bands has a local peak of 13 at 2.7 eV. For light polarised along c, the ε₂ of the transitions between bands is already over 1 at 0.3 eV, the lowest energy that is looked at, so no onset is given. A clear window, in which it stays under 1 just above the plasmon, is looked for only where the plasmon lies under 5 eV.", "At 633 nm, depending on the polarisation, it reflects 57% across c and 48% along c, a contrast of 10 points by the unrounded values.", "The absorption of a small sphere of it in water has no strong, clear peak between 0.5 and 5 eV, but rises to 65 μm² per μm³ by 5 eV. The sphere's plasmon needs ε₁ near −3.5 and a small ε₂.", "From 2.20 eV to 2.71 eV, ε₁ is negative for one polarisation and positive for another, and that is the widest of several such stretches. But to count as hyperbolic it has to be larger in size than ε₂ in both, and no such range is 0.05 eV wide. Within that stretch it comes nearest at 2.29 eV, where ε is −2.2 + 11i across c and 1.8 + 7.9i along c.", "The remaining notes are on the crystal's structure and ground state.", "Another structure of this formula, one from the Materials Project in space group Fm-3m, lies 34 meV per atom below the crystal."]}, "run_times": {"this_property": ["r²SCAN single point with independent-particle optics (8 atoms, 600 k-points, 119 bands, k·p interpolation between the k-points): 2.3 min on 4 vCPUs (Intel Xeon)."]}}